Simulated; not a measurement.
{"formula": "MnHfSb2O8", "space_group": "Cmmm", "property": "Mössbauer parameters", "of": {"nucleus": "121Sb"}, "method": {"name": "r²SCAN", "program": "dft", "known_error": "In our tests its isomer shifts missed 16 measured ones by 0.5 mm/s on average, and its quadrupole couplings missed 83 measured ones of various elements, three of them Sb's, by 10% in the median."}, "notes": ["Those differ slightly, which adds to the error of any difference between the runs, and can by itself fail a check.", "The parameters are for atoms at rest. Velocities are for the γ ray of 37.13 keV. They are calculated without the U, on the structure and in the magnetic order that r²SCAN+U gave. The coupling is eQVzz, for the ground level's tabulated quadrupole moment Q of −543 mb (Stone, IAEA, INDC(NDS)-0833, 2021).", "The hyperfine field rests on the calculated magnetic order, leaves out its orbital and dipolar parts, and isn't given as a value. At Sb in Pd₂MnSb it was 15% too large (Phys. Rev. C 13, OSTI 7362589).", "The isomer shift is against InSb, from the density at the nucleus by a straight line that is fitted to the measured shifts of 16 sites. In our tests that line put InSb itself at +0.47 mm/s, and not at zero. How well it ranks similar crystals hasn't been tested.", "Spin–orbit coupling is left out, which can move the gradients at and beside Hf and Sb. In our tests it moved some heavy elements' by next to nothing, and Bi's in Bi₂Se₃ by over half.", "The gradients are those of the magnetic state, whose order, uneven filling of the orbitals or slight distortion can give a site a gradient or an asymmetry that the structure's symmetry forbids.", "Where the asymmetry is near 1, the signs and Vzz's axis say little.", "The remaining notes are on the crystal's structure and ground state.", "In our tests on oxides of divalent Mn or Ni, the gap in r²SCAN with a U was mostly too narrow, by up to 1.8 eV.", "r²SCAN+U can choose the wrong magnetic order, or give one to a crystal that really has none."], "structure": {"cell": {"a": 6.668, "b": 6.902, "c": 6.286}, "sites": [["Mn", "2a", 0, 0, 0], ["Hf", "2d", 0, 0, 0.5], ["Sb", "4l", 0, 0.5, 0.2463], ["O", "4i", 0, 0.3145, 0], ["O", "4j", 0, 0.3108, 0.5], ["O", "8o", 0.2084, 0, 0.261]], "relaxed_in": "r²SCAN+U (U = 1.7 eV on Mn)", "starting_structure": "a calculated one from the Alexandria database"}, "values": {"sites": {"Sb": {"isomer_shift_mm_per_s": 7.63, "quadrupole_coupling_mm_per_s": -5.31, "Vzz_1e21_V_per_m2": 12.1, "asymmetry": 0.91, "Vzz_axis": "along b", "contact_hyperfine_field_T": null}}}, "ground_state": {"method": "r²SCAN+U", "program": "dft", "energy_above_hull_meV_per_atom": 29, "magnetic_order": "antiferromagnetic"}, "notes_on_the_results": {"notes": ["At Sb the calculation gives a contact hyperfine field of zero.", "By Löwdin's projections, Sb's valence shell holds 1.01 s and 1.74 p electrons, of which the p orbital along the axis of Vzz holds 0.57 electrons, and the two across it 0.59 each on average. These counts move charge from anions to cations, so they compare only between sites with like neighbours, and to about 0.03 electron. In our tests an imbalance of under 0.2 electron followed the gradient poorly. In a few test crystals an s electron was worth about −19 mm/s of shift, and a p electron +1."]}, "run_times": {"this_property": ["r²SCAN single point (24 atoms, 32 k-points, spin-polarised): 23 s on 4 vCPUs (AMD EPYC).", "r²SCAN single point (24 atoms, 128 k-points, spin-polarised): 20 s on 16 vCPUs (AMD EPYC).", "r²SCAN single point with electric field gradients (24 atoms, 128 k-points, spin-polarised): 19 s on 16 vCPUs (AMD EPYC).", "r²SCAN single point (24 atoms, 128 k-points, spin-polarised): 35 s on 16 vCPUs (AMD EPYC).", "Together these used 21 vCPU-minutes."]}}